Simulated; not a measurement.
{"formula": "C14H18N6", "space_group": "P-1", "property": "orbital make-up of the electronic states", "method": {"name": "r²SCAN+rVV10, with Löwdin's projections of the states", "program": "our DFT code", "known_error": "In our tests on 61 crystals, our DFT code and VASP agreed within 0.05 eV on a centre and 1 point on a share nine times in ten, but another choice of orbitals often changes a share by 10 to 60% of itself, and typically moves a centre by 0.1 eV, or by 0.3 for an early metal's d and 0.7 for a metal's p."}, "notes": ["Our DFT code projects the states on free atoms' orbitals, made orthogonal by Löwdin's method, and our own script averages over energy, so counts and shares are approximate.", "A shell's centre is the mean energy of the middle 80% of its filled states, over all its element's atoms, and its marks are the means around their 10% and 90% points. Its count includes its share of the bonds, so a formally empty shell has one too.", "What a shell has below the lowest energy that is counted, as in the 2s bands of N, O and F, is left out, so its count can be short.", "Energies are from the valence-band top, and states are counted down to −12 eV. A shell may have gaps between its marks, so its centre is a mean and needn't be a level. Weight in a distant band can pull a mark far out, and the centre too.", "The shares of the highest filled and the lowest empty state are means over any states that are degenerate with them. Those within 0.3 eV can differ, since a flatter band nearby can outweigh that state.", "The rest of the states lies in shells that aren't named, such as most elements' outer s, or in no orbital, as between the atoms.", "The remaining notes are on the crystal's structure and ground state.", "In a crystal of molecules, the gap in r²SCAN+rVV10 was typically 35 to 45% narrower than by G₀W₀ in our tests."], "structure": {"cell": {"a": 6.557, "b": 6.95, "c": 7.467, "alpha": 77.98, "beta": 67.3, "gamma": 78.71}, "sites": [["C", "2i", 0.0133, 0.2187, 0.1879], ["C", "2i", 0.0879, 0.1615, 0.8432], ["C", "2i", 0.1558, 0.878, 0.0884], ["C", "2i", 0.1633, 0.1019, 0.0214], ["C", "2i", 0.2275, 0.8226, 0.7481], ["C", "2i", 0.2404, 0.0444, 0.6782], ["C", "2i", 0.3056, 0.7604, 0.9224], ["H", "2i", 0.0241, 0.3773, 0.1371], ["H", "2i", 0.0706, 0.1783, 0.3119], ["H", "2i", 0.0962, 0.3207, 0.7924], ["H", "2i", 0.1948, 0.0914, 0.5482], ["H", "2i", 0.3002, 0.601, 0.9749], ["H", "2i", 0.3365, 0.1304, 0.9725], ["H", "2i", 0.3368, 0.738, 0.6305], ["H", "2i", 0.411, 0.0758, 0.637], ["H", "2i", 0.4783, 0.7882, 0.8775], ["N", "2i", 0.2397, 0.8256, 0.2556], ["N", "2i", 0.2509, 0.6513, 0.3284], ["N", "2i", 0.2698, 0.4942, 0.4083]], "relaxed_in": "r²SCAN+rVV10", "starting_structure": "a measured one from the Crystallography Open Database"}, "values": {"filled_shells": {"C 2p": {"electrons_per_atom": 2.9, "centre_eV": -4.3, "lower_mark_eV": -9.0, "upper_mark_eV": -1.4}, "H 1s": {"electrons_per_atom": 0.7, "centre_eV": -4.56, "lower_mark_eV": -9.4, "upper_mark_eV": -1.4}, "N 2p": {"electrons_per_atom": 3.1, "centre_eV": -4.76, "lower_mark_eV": -8.1, "upper_mark_eV": -0.4}}, "shares_within_0.3_eV_of_the_valence_band_top_percent": {"N 2p": 64, "C 2p": 28, "H 1s": 7, "the rest": 2}, "shares_within_0.3_eV_of_the_conduction_band_bottom_percent": {"N 2p": 77, "C 2p": 7, "H 1s": 4, "the rest": 11}, "shares_of_the_highest_filled_state_percent": {"N 2p": 55, "C 2p": 35, "H 1s": 9, "the rest": 2}, "shares_of_the_lowest_empty_state_percent": {"N 2p": 72, "H 1s": 9, "C 2p": 6, "the rest": 13}}, "ground_state": {"method": "r²SCAN+rVV10", "program": "our DFT code", "energy_above_hull_meV_per_atom": 236, "magnetic_order": "none"}, "run_times": {"this_property": ["Our DFT code, r²SCAN+rVV10 single point with density of states (38 atoms, 80 k-points, 720-point k-mesh for the density of states): 50 s on 16 vCPUs (AMD EPYC)."]}}